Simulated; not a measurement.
{"series": "Responses to fields and strains: HfO2 with 2 Si on cation sites, in a cell of 32 formula units, as a (111) film", "what_changes": "the strain", "about": "These values are gathered from the members' own records, and the series may have further members that aren't given here. A pair of members is compared in the methods that have both. The methods disagree on it if two put it in opposite orders, each by more than any stated margin, and it's otherwise too close to tell if one is within that margin. Signs are counted likewise. A percentage is null where the mean size is within the margin. Agreement between methods doesn't show that they're right.", "quantities": [{"quantity": "the polar phase's static permittivity normal to the film", "methods_and_checks": ["DFT, for one domain at 0 K, from structures that the learned potential PET-MAD proposed. Each functional has its own relaxations. Against measurements, the static permittivity of stress-free cells in r²SCAN+rVV10 had errors of −31 to +145% (8 values) in HfO2 and its alloys and −11 to +27% (6 values) in ZrO2 and its alloys."], "members": [{"member": "-3%", "note": "No value in r²SCAN+rVV10. It relaxed to a structure nearer to the tetragonal phase."}, {"member": "-2%", "r²SCAN+rVV10": 24.6, "r²SCAN": 25.2, "PBEsol": 26.3, "LDA": 24.9}, {"member": "-1%", "note": "In r²SCAN the polar cell lies 26% of the way from the pure phase to the tetragonal phase, so its piezoelectric constants can be far from an undistorted one's.", "r²SCAN+rVV10": 22.5, "r²SCAN": 23.5, "PBEsol": 23.8, "LDA": 22.3}, {"member": "0%", "r²SCAN+rVV10": 23.7, "r²SCAN": 24.4, "PBEsol": 25.6, "LDA": 24.7}, {"member": "1%", "r²SCAN+rVV10": 24.3, "r²SCAN": 24.8, "PBEsol": 26.8, "LDA": 25.3}, {"member": "2%", "note": "In r²SCAN+rVV10 and PBEsol the polar cell lies 26 to 27% of the way from the pure phase to the monoclinic phase, so its piezoelectric constants can be far from an undistorted one's.", "r²SCAN+rVV10": 25.3, "PBEsol": 27.1, "LDA": 26.0}, {"member": "3%", "note": "No value in r²SCAN+rVV10. It distorted past our own limits for counting it as that phase, or changed its variant."}], "agreement": {"margin": 0.3, "all methods": {"on_each_member's_sign": {"agree": 5, "disagree": 0}, "on_each_pair's_order": {"agree": 7, "disagree": 1, "too_close_to_tell": 2}}, "PBEsol against r²SCAN+rVV10": {"on_each_member's_sign": {"agree": 5, "disagree": 0}, "on_each_pair's_order": {"agree": 8, "disagree": 0, "too_close_to_tell": 2}, "mean_difference": 1.84, "mean_absolute_difference_as_percent_of_the_mean_size": 7.6, "mean_absolute_difference_in_changes_between_members_as_percent_of_their_mean_size": 40.0}, "LDA against r²SCAN+rVV10": {"on_each_member's_sign": {"agree": 5, "disagree": 0}, "on_each_pair's_order": {"agree": 8, "disagree": 0, "too_close_to_tell": 2}, "mean_difference": 0.56, "mean_absolute_difference_as_percent_of_the_mean_size": 2.7, "mean_absolute_difference_in_changes_between_members_as_percent_of_their_mean_size": 47.7}, "r²SCAN against r²SCAN+rVV10": {"on_each_member's_sign": {"agree": 4, "disagree": 0}, "on_each_pair's_order": {"agree": 5, "disagree": 0, "too_close_to_tell": 1}, "mean_difference": 0.7, "mean_absolute_difference_as_percent_of_the_mean_size": 2.9, "mean_absolute_difference_in_changes_between_members_as_percent_of_their_mean_size": 23.2}}}, {"quantity": "the polar phase's e33, in C/m²", "methods_and_checks": ["DFT, for one domain at 0 K, from structures that the learned potential PET-MAD proposed. Each functional has its own relaxations. Signs are for an axis along the polarisation, as counted from the fluorite structure. This quantity wasn't checked against measurements in HfO2 or ZrO2."], "members": [{"member": "-3%", "note": "No value in r²SCAN+rVV10. It relaxed to a structure nearer to the tetragonal phase."}, {"member": "-2%", "r²SCAN+rVV10": -2.17, "r²SCAN": -2.07, "PBEsol": -2.13, "LDA": -2.22}, {"member": "-1%", "note": "In r²SCAN the polar cell lies 26% of the way from the pure phase to the tetragonal phase, so its piezoelectric constants can be far from an undistorted one's.", "r²SCAN+rVV10": -1.69, "r²SCAN": -1.71, "PBEsol": -1.6, "LDA": -1.69}, {"member": "0%", "r²SCAN+rVV10": -2.02, "r²SCAN": -2.17, "PBEsol": -1.92, "LDA": -1.89}, {"member": "1%", "r²SCAN+rVV10": -2.23, "r²SCAN": -2.69, "PBEsol": -2.15, "LDA": -2.01}, {"member": "2%", "note": "In r²SCAN+rVV10 and PBEsol the polar cell lies 26 to 27% of the way from the pure phase to the monoclinic phase, so its piezoelectric constants can be far from an undistorted one's.", "r²SCAN+rVV10": -2.27, "PBEsol": -2.5, "LDA": -2.29}, {"member": "3%", "note": "No value in r²SCAN+rVV10. It distorted past our own limits for counting it as that phase, or changed its variant."}], "agreement": {"margin": 0.015, "all methods": {"on_each_member's_sign": {"agree": 5, "disagree": 0}, "on_each_pair's_order": {"agree": 8, "disagree": 2}}, "PBEsol against r²SCAN+rVV10": {"on_each_member's_sign": {"agree": 5, "disagree": 0}, "on_each_pair's_order": {"agree": 10, "disagree": 0}, "mean_difference": 0.016, "mean_absolute_difference_as_percent_of_the_mean_size": 5.2, "mean_absolute_difference_in_changes_between_members_as_percent_of_their_mean_size": 51.8}, "LDA against r²SCAN+rVV10": {"on_each_member's_sign": {"agree": 5, "disagree": 0}, "on_each_pair's_order": {"agree": 9, "disagree": 1}, "mean_difference": 0.056, "mean_absolute_difference_as_percent_of_the_mean_size": 4.0, "mean_absolute_difference_in_changes_between_members_as_percent_of_their_mean_size": 50.4}, "r²SCAN against r²SCAN+rVV10": {"on_each_member's_sign": {"agree": 4, "disagree": 0}, "on_each_pair's_order": {"agree": 5, "disagree": 1}, "mean_difference": -0.132, "mean_absolute_difference_as_percent_of_the_mean_size": 9.0, "mean_absolute_difference_in_changes_between_members_as_percent_of_their_mean_size": 102.3}}}, {"quantity": "the polar phase's d33 with its plane clamped, in pm/V", "methods_and_checks": ["DFT, for one domain at 0 K, from structures that the learned potential PET-MAD proposed. Each functional has its own relaxations. Signs are for an axis along the polarisation, as counted from the fluorite structure. This quantity wasn't checked against measurements in HfO2 or ZrO2."], "members": [{"member": "-3%", "note": "No value in r²SCAN+rVV10. It relaxed to a structure nearer to the tetragonal phase."}, {"member": "-2%", "r²SCAN+rVV10": -8.47, "r²SCAN": -11.09, "PBEsol": -9.3, "LDA": -4.83}, {"member": "-1%", "note": "In r²SCAN the polar cell lies 26% of the way from the pure phase to the tetragonal phase, so its piezoelectric constants can be far from an undistorted one's.", "r²SCAN+rVV10": -2.92, "r²SCAN": -4.19, "PBEsol": -3.11, "LDA": -2.26}, {"member": "0%", "r²SCAN+rVV10": -2.74, "r²SCAN": -4.54, "PBEsol": -1.77, "LDA": -0.96}, {"member": "1%", "r²SCAN+rVV10": -1.49, "r²SCAN": -3.63, "PBEsol": 0.28, "LDA": -0.64}, {"member": "2%", "note": "In r²SCAN+rVV10 and PBEsol the polar cell lies 26 to 27% of the way from the pure phase to the monoclinic phase, so its piezoelectric constants can be far from an undistorted one's.", "r²SCAN+rVV10": -0.27, "PBEsol": 0.98, "LDA": -0.12}, {"member": "3%", "note": "No value in r²SCAN+rVV10. It distorted past our own limits for counting it as that phase, or changed its variant."}], "agreement": {"margin": 0.05, "all methods": {"on_each_member's_sign": {"agree": 3, "disagree": 2}, "on_each_pair's_order": {"agree": 9, "disagree": 1}}, "PBEsol against r²SCAN+rVV10": {"on_each_member's_sign": {"agree": 3, "disagree": 2}, "on_each_pair's_order": {"agree": 10, "disagree": 0}, "mean_difference": 0.594, "mean_absolute_difference_as_percent_of_the_mean_size": 31.5, "mean_absolute_difference_in_changes_between_members_as_percent_of_their_mean_size": 37.2}, "LDA against r²SCAN+rVV10": {"on_each_member's_sign": {"agree": 5, "disagree": 0}, "on_each_pair's_order": {"agree": 10, "disagree": 0}, "mean_difference": 1.42, "mean_absolute_difference_as_percent_of_the_mean_size": 44.6, "mean_absolute_difference_in_changes_between_members_as_percent_of_their_mean_size": 45.4}, "r²SCAN against r²SCAN+rVV10": {"on_each_member's_sign": {"agree": 4, "disagree": 0}, "on_each_pair's_order": {"agree": 5, "disagree": 1}, "mean_difference": -1.96, "mean_absolute_difference_as_percent_of_the_mean_size": 50.1, "mean_absolute_difference_in_changes_between_members_as_percent_of_their_mean_size": 20.8}}}, {"quantity": "the tetragonal phase's static permittivity normal to the film, with its fourfold axis at about 55° to the film's normal", "methods_and_checks": ["DFT, for one domain at 0 K, from structures that the learned potential PET-MAD proposed. Each functional has its own relaxations. Against measurements, the static permittivity of stress-free cells in r²SCAN+rVV10 had errors of −31 to +145% (8 values) in HfO2 and its alloys and −11 to +27% (6 values) in ZrO2 and its alloys."], "members": [{"member": "-3%", "note": "In every method the tetragonal cell has distorted with the cell's own period, and only 13 to 20% of the Hf and Zr that could have eight bonds keep them. That can halve its permittivity.", "r²SCAN+rVV10": 19.3, "r²SCAN": 18.8, "PBEsol": 19.9, "LDA": 20.8}, {"member": "-2%", "note": "In every method the tetragonal cell has distorted with the cell's own period, and only 13 to 47% of the Hf and Zr that could have eight bonds keep them. That can halve its permittivity.", "r²SCAN+rVV10": 22.4, "r²SCAN": 21.0, "PBEsol": 22.5, "LDA": 25.5}, {"member": "-1%", "note": "In every method the tetragonal cell has distorted with the cell's own period, and only 47 to 60% of the Hf and Zr that could have eight bonds keep them. That can halve its permittivity. The tetragonal phase's ions don't respond linearly to fields of ±1 MV/cm in r²SCAN+rVV10, so its linear values may hold only for much smaller ones.", "r²SCAN+rVV10": 181.5, "r²SCAN": 33.8, "PBEsol": 626.0, "LDA": 76.3}, {"member": "0%", "note": "In every method the tetragonal cell has distorted with the cell's own period, and only 43 to 53% of the Hf and Zr that could have eight bonds keep them. That can halve its permittivity. The tetragonal phase's ions don't respond linearly to fields of ±1 MV/cm in r²SCAN+rVV10, so its linear values may hold only for much smaller ones.", "r²SCAN+rVV10": 100.6, "r²SCAN": 40.9, "PBEsol": 56.4, "LDA": 49.2}, {"member": "1%", "note": "In every method the tetragonal cell has distorted with the cell's own period, and only 33 to 40% of the Hf and Zr that could have eight bonds keep them. That can halve its permittivity.", "r²SCAN+rVV10": 44.4, "r²SCAN": 49.1, "PBEsol": 50.2, "LDA": 36.6}, {"member": "2%", "note": "In every method the tetragonal cell has distorted with the cell's own period, and only 27 to 33% of the Hf and Zr that could have eight bonds keep them. That can halve its permittivity.", "r²SCAN+rVV10": 26.8, "r²SCAN": 27.8, "PBEsol": 27.9, "LDA": 25.6}, {"member": "3%", "note": "In every method the tetragonal cell has distorted with the cell's own period, and only 27% of the Hf and Zr that could have eight bonds keep them. That can halve its permittivity.", "r²SCAN+rVV10": 22.1, "r²SCAN": 22.5, "PBEsol": 23.2, "LDA": 22.1}], "agreement": {"margin": 0.4, "all methods": {"on_each_member's_sign": {"agree": 7, "disagree": 0}, "on_each_pair's_order": {"agree": 16, "disagree": 4, "too_close_to_tell": 1}}, "r²SCAN against r²SCAN+rVV10": {"on_each_member's_sign": {"agree": 7, "disagree": 0}, "on_each_pair's_order": {"agree": 17, "disagree": 3, "too_close_to_tell": 1}, "mean_difference": -29.0, "mean_absolute_difference_as_percent_of_the_mean_size": 51.6, "mean_absolute_difference_in_changes_between_members_as_percent_of_their_mean_size": 87.2}, "PBEsol against r²SCAN+rVV10": {"on_each_member's_sign": {"agree": 7, "disagree": 0}, "on_each_pair's_order": {"agree": 20, "disagree": 0, "too_close_to_tell": 1}, "mean_difference": 58.4, "mean_absolute_difference_as_percent_of_the_mean_size": 119.3, "mean_absolute_difference_in_changes_between_members_as_percent_of_their_mean_size": 222.1}, "LDA against r²SCAN+rVV10": {"on_each_member's_sign": {"agree": 7, "disagree": 0}, "on_each_pair's_order": {"agree": 19, "disagree": 0, "too_close_to_tell": 2}, "mean_difference": -23.0, "mean_absolute_difference_as_percent_of_the_mean_size": 40.8, "mean_absolute_difference_in_changes_between_members_as_percent_of_their_mean_size": 65.9}}}, {"quantity": "the monoclinic phase's static permittivity normal to the film, with its long axis (when stress-free) at about 55° to the film's normal, its twofold axis at about 55° to the film's normal and the normal within its acute angle", "methods_and_checks": ["DFT, for one domain at 0 K, from structures that the learned potential PET-MAD proposed. Each functional has its own relaxations. Against measurements, the static permittivity of stress-free cells in r²SCAN+rVV10 had errors of −31 to +145% (8 values) in HfO2 and its alloys and −11 to +27% (6 values) in ZrO2 and its alloys."], "members": [{"member": "-3%", "note": "In every method the monoclinic cell lies 35 to 41% of the way from the pure phase to the tetragonal phase, so its permittivity can be far from an undistorted one's.", "r²SCAN+rVV10": 18.4, "r²SCAN": 18.7, "PBEsol": 19.2, "LDA": 18.5}, {"member": "-2%", "note": "In every method the monoclinic cell lies 31 to 34% of the way from the pure phase to the tetragonal phase, so its permittivity can be far from an undistorted one's.", "r²SCAN+rVV10": 18.9, "r²SCAN": 19.3, "PBEsol": 19.8, "LDA": 18.8}, {"member": "-1%", "note": "In every method the monoclinic cell lies 29 to 32% of the way from the pure phase to the tetragonal phase, so its permittivity can be far from an undistorted one's.", "r²SCAN+rVV10": 19.4, "r²SCAN": 19.7, "PBEsol": 20.3, "LDA": 19.3}, {"member": "0%", "note": "In every method the monoclinic cell lies 26 to 32% of the way from the pure phase to the polar phase or the tetragonal phase, so its permittivity can be far from an undistorted one's.", "r²SCAN+rVV10": 19.9, "r²SCAN": 20.0, "PBEsol": 20.8, "LDA": 19.9}, {"member": "1%", "note": "In every method the monoclinic cell lies 41 to 45% of the way from the pure phase to the tetragonal phase, so its permittivity can be far from an undistorted one's.", "r²SCAN+rVV10": 23.6, "r²SCAN": 22.2, "PBEsol": 24.2}], "agreement": {"margin": 0.2, "all methods": {"on_each_member's_sign": {"agree": 5, "disagree": 0}, "on_each_pair's_order": {"agree": 10, "disagree": 0}}, "r²SCAN against r²SCAN+rVV10": {"on_each_member's_sign": {"agree": 5, "disagree": 0}, "on_each_pair's_order": {"agree": 10, "disagree": 0}, "mean_difference": -0.06, "mean_absolute_difference_as_percent_of_the_mean_size": 2.5, "mean_absolute_difference_in_changes_between_members_as_percent_of_their_mean_size": 33.3}, "PBEsol against r²SCAN+rVV10": {"on_each_member's_sign": {"agree": 5, "disagree": 0}, "on_each_pair's_order": {"agree": 10, "disagree": 0}, "mean_difference": 0.82, "mean_absolute_difference_as_percent_of_the_mean_size": 4.1, "mean_absolute_difference_in_changes_between_members_as_percent_of_their_mean_size": 6.1}, "LDA against r²SCAN+rVV10": {"on_each_member's_sign": {"agree": 4, "disagree": 0}, "on_each_pair's_order": {"agree": 6, "disagree": 0}, "mean_difference": -0.025, "mean_absolute_difference_as_percent_of_the_mean_size": 0.4, "mean_absolute_difference_in_changes_between_members_as_percent_of_their_mean_size": 14.0}}}]}